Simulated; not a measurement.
{"step": "SiH2* → SiH* + H*", "face": "Ru(10-15)", "about": "Part of a network of reactions for the thermal atomic layer deposition of Ru on itself. The slab was cut from the crystal at rev-vdW-DF2's lattice (a = 2.711, c = 4.276 Å), and is 7.2 Å thick, with its lowest 50% of atoms held. It has narrow (0001) terraces, between steps of both close-packed sorts. In rev-vdW-DF2's tests of this slab with Cl, CO and an adatom, a finer k-mesh than the energies' moved an energy of adsorption by up to 0.01 eV (0.6%), a wider cell (where the site was the same) by 0.01 eV (0.6%), and more held layers by 0.13 eV (7.0%), where the percentages are of those energies' mean size.", "method": "Plane-wave PAW DFT in our DFT code. rev-vdW-DF2 made the structures and vibrations, from starts that learned potentials proposed, and r²SCAN+rVV10, optB88-vdW and RPBE are single points on those structures. optB88-vdW is close kin to rev-vdW-DF2, so their agreement shows little, and RPBE has no dispersion, so it binds large fragments too weakly. A star marks what is adsorbed. Each fragment is alone in its cell on a clean face, where a film that grows is crowded and rough. Energies are electronic, with no zero-point energy unless they say so. The slab is Ru80, with its lowest 40 atoms held, in a cell of 1.35 nm² by 22.5 Å, with a dipole correction. Its k-mesh is 2×2 shifted for structures and 3×3 for energies, which are extrapolated from a Gaussian smearing of 0.2 eV. Each energy had a search for lower electronic states. rev-vdW-DF2's also tested for a magnet, and the other methods have spin only where it found one. Wavenumbers are with the slab held still, so by the reduced mass the stretch of a bond to one of its atoms is too low, by up to about half where that atom is much the lighter. Reactants and products are each at their lowest found, and apart, from runs that aren't among those timed here. Atoms count as bonded within 1.22 times the sum of their covalent radii plus 0.1 Å, and hollows of different stacking aren't told apart.", "search": "The learned potential PET-MAD began 18 scans and 40 guesses with the bonds half made, and refined the lowest, which it also tried at 24 other places. Another learned potential climbed from 32 copies of the lowest tops. DFT tried 2 of the lowest paths, and a lower one may exist. Moves between sites and conformers are taken to be faster than the step. One calculator jumped between all these structures, which is the likely cause of any warning on its trajectory's energy.", "known_errors": ["Against 15 barriers of small molecules on Ru, Rh, Ir and NiAl, derived from measurements (three are those of functionals that match molecular beams, one of them RPBE), the mean absolute error was 0.41 eV (46% of the mean size) in rev-vdW-DF2, 0.50 (55%) in r²SCAN+rVV10, 0.35 (39%) in optB88-vdW and 0.16 (18%) in RPBE. On average rev-vdW-DF2 put the 7 from the gas 0.56 eV (77%) too low, the 5 splittings on the surface 0.29 eV (31%) too low and the 3 recombinations 0.28 eV (22%) too high. In rev-vdW-DF2, 29 differences between them of over 0.2 eV (0.87 on average) were 58% off, and 86% had the right sign. So rev-vdW-DF2 missed our pass mark (0.2 eV and 25%, with differences under 50% off and 85% right in sign). RPBE met it. Trends between faces are barely tested. No measured case had a halogen, a precursor or a large ligand, or was on Mo or a silicide.", "A random 162 steps were searched again on PET-MAD alone, about three times as hard and from another seed. In rev-vdW-DF2 its top was over 0.1 eV lower (about 14% of a typical barrier) in 24, and that much higher in 11. Only 10 of the lower ones were converged saddles that lead to the products, and those were at most 0.5 eV lower.", "As a test of the program alone, VASP made r²SCAN+rVV10 single points on the same structures for 1099 steps of smaller fragments without spin. Its barriers differed from our DFT code's by a mean 0.004 eV (0.6% of their mean size), and by at most 0.03."], "outcome": "The top is a saddle that was converged on DFT's forces, with a negative curvature along its mode. DFT relaxations from its two sides gave the structures before and after it. Those could stop at 0.05 eV/Å, so either may be a shelf and no true minimum.", "top_above_the_reactants_eV": {"rev-vdW-DF2": 0.06, "r²SCAN+rVV10": 0.05, "optB88-vdW": 0.01, "RPBE": -0.02, "range": "0.08 eV, of values near zero (0.05 eV without RPBE)"}, "reaction_energy_eV": {"rev-vdW-DF2": -0.93, "r²SCAN+rVV10": -1.08, "optB88-vdW": -0.93, "RPBE": -0.98, "range": "0.15 eV, 15% of their mean size (0.15 eV without RPBE)", "signs": "agree"}, "rates": {"about": "By transition-state theory, at kT/h over the highest in free energy of the top and the two sides, with no tunnelling, diffusion or count of equivalent paths. Where two fragments meet, a constant is per site, and is to be multiplied by both coverages. The adsorbate's atoms vibrate harmonically on a rigid slab, with imaginary modes and those under 50 cm⁻¹ raised to that, which understates the entropy of what is loosely bound.", "°C": [200, 300, 400], "forward": {"rev-vdW-DF2_zero_point_change_to_the_top_eV": 0.0, "rev-vdW-DF2_prefactor_over_the_top_at_300_°C_per_s": "9.6e+12", "log10_rate_constant_per_s": {"rev-vdW-DF2": [12.3, 12.5, 12.6], "r²SCAN+rVV10": [12.5, 12.6, 12.7], "optB88-vdW": [12.8, 12.9, 12.9], "RPBE": [13.0, 13.1, 13.1], "range": [0.7, 0.6, 0.5], "range_without_RPBE": [0.5, 0.4, 0.3]}}, "backward": {"rev-vdW-DF2_zero_point_change_to_the_top_eV": 0.0, "rev-vdW-DF2_prefactor_over_the_top_at_300_°C_per_s": "1.4e+13", "log10_rate_constant_per_s": {"rev-vdW-DF2": [2.5, 4.4, 5.8], "r²SCAN+rVV10": [1.1, 3.3, 4.8], "optB88-vdW": [3.1, 4.9, 6.2], "RPBE": [2.7, 4.6, 6.0], "range": [2.0, 1.6, 1.4], "range_without_RPBE": [2.0, 1.6, 1.4]}}}, "in_rev-vdW-DF2": {"apart": {"SiH2*": "Si to 5 Ru; H to 1 Ru (×2)", "H*": "H to 2 Ru", "SiH*": "Si to 5 Ru; H to 1 Ru"}, "along_the_path": {"before": {"eV_against_the_top_on_the_structures_mesh": 0.0, "parting_Si1–H3_Å": 1.83, "bonded": "Si to 5 Ru; H to 1 Ru"}, "top": {"eV_against_the_top_on_the_structures_mesh": 0.0, "parting_Si1–H3_Å": 1.95, "bonded": "Si to 5 Ru; H to 1 Ru"}, "after": {"eV_against_the_top_on_the_structures_mesh": -0.4, "parting_Si1–H3_Å": 4.18, "bonded": "Si to 5 Ru; H to 3 Ru"}}, "at_the_top": {"bonds_to_the_slab_Å": {"Si1–Ru(s)": [2.4, 2.42, 2.46, 2.92, 2.95], "H3–Ru(s)": [1.7]}, "own_bonds_Å": {"Si1–H2": 1.5}, "bader_charge_e": 0.22, "bader_charges_e": {"Si1": 1.11, "H2": -0.62, "H3": -0.27}, "work_function_eV": {"clean": 4.87, "with_it": 4.93}, "d_band_centre_of_the_bonded_atoms_when_clean_eV": -1.49, "largest_move_of_a_slab_atom_Å": 0.09, "wavenumbers_cm-1": "236i 135 264 298 394 414 597 1656 2074", "structure_Å": "Si1 0.00 0.00 0.69; H2 -0.23 -0.60 2.05; H3 1.00 1.54 1.35; Ru(s) 0.66 -0.45 -1.63; Ru(s) -1.72 0.69 -0.86; Ru(s) -1.43 -2.04 -0.88; Ru(s) 2.04 1.11 0.08; Ru(s) 2.32 -1.64 0.02"}}, "run_times": ["a search for a fragment's poses with the learned potential PET-MAD (83 atoms): 167 s on 16 vCPUs (Intel Xeon).", "a search for a step's saddles with the learned potential PET-MAD (83 atoms): 474 s on 16 vCPUs (AMD EPYC).", "rev-vdW-DF2 search for a saddle and its ends in our DFT code, with the learned potential PET-MAD choosing the steps (83 atoms): 2,263 s on 16 vCPUs (Intel Xeon).", "rev-vdW-DF2 relaxation of a slab in our DFT code (80 atoms): 45 s on 16 vCPUs (AMD EPYC).", "rev-vdW-DF2 single point on a slab in our DFT code, with a search for lower electronic states, 3 runs (80 to 83 atoms): 29 to 466 s each on 16 vCPUs (AMD EPYC).", "r²SCAN+rVV10 single point on a slab in our DFT code, with a search for lower electronic states, 2 runs (80 to 83 atoms): 156 to 185 s each on 16 vCPUs (AMD EPYC).", "optB88-vdW single point on a slab in our DFT code, with a search for lower electronic states, 2 runs (80 to 83 atoms): 54 to 97 s each on 16 vCPUs (AMD EPYC, Intel Xeon).", "RPBE single point on a slab in our DFT code, with a search for lower electronic states, 2 runs (80 to 83 atoms): 37 to 47 s each on 16 vCPUs (AMD EPYC).", "searches for saddles and their ends with a learned potential, and not DFT (83 atoms): 23 s on one shared H100.", "rev-vdW-DF2 force constants of an adsorbate by finite differences in our DFT code (83 atoms): 461 s on 16 vCPUs (Intel Xeon)."]}